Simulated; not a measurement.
{"formula": "SrPaNbO6", "space_group": "P-31c", "property": "effective masses", "method": {"name": "r²SCAN without spin–orbit coupling or phonons, as the bare bands' conductivity masses, averaged over each edge's carriers at 300 K", "program": "The DFT code and BoltzTraP2 26.3.1"}, "notes": ["A carrier's mass is the harmonic mean over directions.", "The distance to the next band is the least at one k-point, among the states within 0.1 eV of the edge.", "Values are capped at 50 mₑ. A heavier mass is only rough, and the interpolation's noise can make it far too light.", "In reality an actinide's 5f bands are much changed by spin–orbit coupling and by correlation, which are left out, so the figures for any edge that is made of them are only a rough guide.", "Coordinates of k are in the reciprocal axes of the conventional cell.", "The remaining notes are on the crystal's structure and ground state.", "Few compounds of Pa have been made, so a missing competing phase is likelier than usual.", "Where empty 5f levels set the gap, that in r²SCAN can be far narrower than a hybrid functional's, and we haven't tested it against measurement.", "With spin–orbit coupling a gap in r²SCAN is usually too narrow, so it needn't be nearer the real one than the gap without."], "caution": "Some of these results are doubtful; see the notes after them.", "structure": {"cell": {"a": 5.652, "c": 10.201}, "sites": [["Sr", "2b", 0, 0, 0], ["Pa", "2c", "1/3", "2/3", 0.25], ["Nb", "2d", "2/3", "1/3", 0.25], ["O", "12i", 0.023, 0.3839, 0.6443]], "relaxed_in": "r²SCAN", "starting_structure": "a calculated one from the Alexandria database"}, "values": {"electron_mass_mₑ": 11, "electron_masses_by_direction_mₑ": {"in the ab plane": 8.1, "along c": "over 50"}, "electron_density_of_states_mass_mₑ": 24, "effective_density_of_conduction_states_at_300_K_per_cm3": 3e+21, "conduction_bottom_at": "M", "distance_to_the_next_conduction_band_eV": 0.0, "hole_mass_mₑ": 3.0, "hole_masses_by_direction_mₑ": {"in the ab plane": 2.4, "along c": 5.9}, "hole_density_of_states_mass_mₑ": 6.2, "effective_density_of_valence_states_at_300_K_per_cm3": 3.9e+20, "valence_top_at": "near k = (0.33, 0.33, 0.08)", "distance_to_the_next_valence_band_eV": 0.01}, "ground_state": {"method": "r²SCAN", "program": "dft", "energy_above_hull_meV_per_atom": 99, "magnetic_order": "none"}, "notes_on_the_results": {"notes": ["Electrons, whose edge lies at M: 8.05 mₑ in the ab plane and 62 along c, with a harmonic mean of 11.3. Their density-of-states mass, with all bands and valleys, is 24.3 mₑ. At the edge's own wavevector, the next band lies 0.05 eV higher. Among the states within 0.1 eV of the edge, that vertical distance falls to zero."], "on_the_method": {"known_error": "We have no test on bands as narrow as its electrons' and holes', whose masses depend strongly on the functional, and whose real carriers often hop as small polarons."}}, "run_times": {"this_property": ["r²SCAN single point with band energies, 2 runs (18 atoms, 48 k-points): 13 s (bands at 1 k-point) and 19 s (bands at 35 k-points) on 4 vCPUs (Intel Xeon).", "r²SCAN single point with band energies, 4 runs (18 atoms, 48 k-points): from 9 s (bands at 48 k-points) to 39 s (bands at 320 k-points) on 16 vCPUs (Intel Xeon), summing to 89 s.", "BoltzTraP2, band interpolation and Boltzmann transport (18 atoms, 13 bands, 261 irreducible k-points): 11 s on 4 vCPUs (AMD EPYC).", "Together these used 27 vCPU-minutes."]}}